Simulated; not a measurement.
{"formula": "Ag2MgSiSe3S", "space_group": "Cm", "property": "quasiparticle band gap", "method": {"name": "G₀W₀ from r²SCAN with the DFT code's correction for the incomplete basis, without phonons or spin–orbit coupling, but for the values that name the coupling", "program": "The DFT code, with the basis correction from", "known_error": "In our tests on 29 compounds of Ag, G₀W₀ from r²SCAN with the basis correction and the self-energy's diagonal alone missed 16 measured band gaps by 0.2 eV on average (by 7% in the median) and by 0.4 at worst, and was too wide in 4 and too narrow in 12. It lay from 0.27 eV below to 0.70 eV above the 13 measured optical gaps, which excitons can lower, and differed from them by 9% in the median. Spin–orbit coupling was included in those tests."}, "notes": ["For the gap with spin–orbit coupling, each band edge is moved as the coupling moves it in r²SCAN.", "Excitons absorb light below this gap: by some tens of meV in a covalent semiconductor, by up to several tenths of an eV in an oxide, and by 1 to 4 eV where molecular ions or separate groups, such as NO₂⁻ or VO₄³⁻, hold them.", "Coordinates of k are in the reciprocal axes of the conventional cell."], "values": {"band_gap_eV": 2.29, "gap_type": "indirect", "valence_top_at": "zone-boundary point k = (1, 0, −0.5)", "conduction_bottom_at": "Γ", "least_direct_gap_eV": 2.36, "least_direct_gap_at": "Γ", "numerical_error_eV": 0.25, "quasiparticle_weight_at_valence_top": 0.77, "quasiparticle_weight_at_conduction_bottom": 0.8, "gap_between_the_same_states_in_r²SCAN_eV": 1.36, "gap_between_the_same_states_with_bare_exchange_eV": 7.9, "band_gap_with_spin_orbit_eV": 2.28, "least_direct_gap_with_spin_orbit_eV": 2.34}, "structure": {"cell": {"a": 7.998, "b": 8.095, "c": 7.183, "beta": 123.52}, "sites": [["Ag", "4b", 0, 0.2327, 0], ["Mg", "2a", 0.4898, 0, 0.482], ["Si", "2a", 1.0006, 0, 0.4858], ["Se", "2a", 0.6573, 0, 0.2548], ["Se", "4b", 0.1082, 0.2273, 0.7121], ["S", "2a", 0.1167, 0, 0.2787]], "relaxed_in": "r²SCAN", "starting_structure": "a calculated one from the Open Quantum Materials Database"}, "ground_state": {"method": "r²SCAN", "program": "dft", "energy_above_hull_meV_per_atom": 54, "band_gap_eV": 1.36, "magnetic_order": "none"}, "notes_on_the_results": {"notes": ["On 64 k-points, with the screening and the empty bands cut off at 100 eV, G₀W₀'s gap is an unconverged 2.03 eV between the final edge states. Extrapolating the mesh, from 32 and 64 points, changes that by +0.01 eV. The DFT code's own correction for the incomplete basis, taken from two further runs on that finer mesh, one without it and one with it and with the program's own choice of bands and screening cutoff, changes it by +0.25 eV. The numerical error is about ±0.25 eV, mostly from the basis. The basis's share of that error isn't measured for this crystal, but is taken as 40% of the correction, and at least 0.25 eV.", "The compact d levels of Ag converge very slowly with the basis in GW, so where they form a band edge, the gap rests on the DFT code's correction for that basis, and may be off by a few tenths of an eV.", "Spin–orbit coupling changes r²SCAN's gap by under 0.02 eV.", "As is usual, this G₀W₀ takes only the self-energy's diagonal, and linearises the quasiparticle equation. The weights Z are from the runs without the basis correction.", "The DFT code gives the quasiparticle levels and their correction for the basis, and our own scripts extrapolate them in k-points and interpolate them onto a denser mesh of k-points."]}, "run_times": {"this_property": ["G₀W₀@r²SCAN quasiparticle energies with their ground state, 2 runs (8 atoms, 493 bands, 100 eV screening cutoff): 14 s (32 k-points) and 30 s (64 k-points) on 16 vCPUs (AMD EPYC).", "r²SCAN single point with band energies, 2 runs (8 atoms, 60 k-points): 10 s (bands at 1 k-point) and 12 s (bands at 19 k-points) on 4 vCPUs (AMD EPYC).", "G₀W₀@r²SCAN quasiparticle energies without the basis correction, with their ground state (8 atoms, 64 k-points, 493 bands, 100 eV screening cutoff): 1.8 min on 4 vCPUs (Intel Xeon).", "G₀W₀@r²SCAN quasiparticle energies with the basis correction, with their ground state (8 atoms, 64 k-points, 307 bands, 100 eV screening cutoff): 1.9 min on 4 vCPUs (Intel Xeon).", "r²SCAN+SOC single point with band energies (8 atoms, 60 k-points, with a search for the band edges over many further k-points): 18 s on 16 vCPUs (AMD EPYC).", "Together these used 33 vCPU-minutes."]}}